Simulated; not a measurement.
{"formula": "V2O3(SeO3)2", "space_group": "P2_1/c", "property": "point defect", "of": {"defect": "Cl on O's site", "site": ["O", "4e", 0.0643, 0.537, 0.8412]}, "method": {"name": "HSE06 supercell at one k-point, with the atoms held where r²SCAN+rVV10 left them after a search in PBEsol, and corrected for its size", "program": "VASP 6.6.1, with our DFT code for the band gap and the permittivities, and pydefect 0.10.1 for the correction"}, "notes": ["Only the nearest neighbours are listed, so longer bonds may be left out.", "In such a compound of V, HSE06's gap may be too wide as well as too narrow, and the levels' depths err with it.", "The remaining notes are on the crystal's structure and ground state.", "In our tests on thirteen oxides of pentavalent V, the gap in r²SCAN was from 13% narrower than the measured one to 30% wider, and more often wider."], "caution": "Some of these results are doubtful; see the notes after them.", "values": {"host_band_gap_eV": 3.3, "stable_charges": [1, 0], "further_charges_may_be_stable": true, "transition_levels": [{"charges": "+1/0", "above_valence_band_eV": 2.06, "below_conduction_band_eV": 1.25}]}, "structure": {"cell": {"a": 7.046, "b": 7.008, "c": 13.91, "beta": 101.2}, "sites": [["V", "4e", 0.0385, 0.1688, 0.4253], ["V", "4e", 0.388, 0.1286, 0.6313], ["Se", "4e", 0.0435, 0.72, 0.3581], ["Se", "4e", 0.4016, 0.6787, 0.6266], ["O", "4e", 0.0643, 0.537, 0.8412], ["O", "4e", 0.0918, 0.6967, 0.4829], ["O", "4e", 0.1708, 0.1707, 0.8932], ["O", "4e", 0.1864, 0.0618, 0.5305], ["O", "4e", 0.2023, 0.7355, 0.1656], ["O", "4e", 0.2025, 0.1924, 0.1654], ["O", "4e", 0.4672, 0.0974, 0.766], ["O", "4e", 0.4717, 0.7281, 0.4073], ["O", "4e", 0.4924, 0.1029, 0.3867]], "relaxed_in": "r²SCAN+rVV10", "starting_structure": "a calculated one from the Materials Project"}, "ground_state": {"method": "r²SCAN+rVV10", "program": "our DFT code", "energy_above_hull_meV_per_atom": 0, "magnetic_order": "none"}, "notes_on_the_results": {"notes": ["Charges from +1 to −1 were calculated, in a supercell of 104 atoms whose images lie 9.9 Å apart. There, at one mean-value k-point, away from Γ, VASP relaxed twelve defect structures with PBEsol, and then, with r²SCAN+rVV10, the best at each charge that the defect held. A relaxation stops, often at its first step in the second functional, once it is predicted to gain under 4 meV more in the first or 8 meV in the second, and that gain is counted. One that runs out of steps may have up to 50 meV left. The size correction (after Kumagai and Oba) uses a static permittivity of 5 to 26 by axis. Of three sites it is on the one that is lowest at a charge of +1, by 0.53 and 0.88 eV in PBEsol. Its other charges were started only there, and on another site its levels may differ. Of the nine sites that O has, only three were calculated.", "VASP then ran HSE06 on two of the defect's structures and on the perfect cell, with the atoms held. Those are the states that were stable in r²SCAN or might become so, and the hybrid hasn't tested any other charge. The valence-band top is the perfect cell's highest level, moved by r²SCAN's step from its k-point to the true top, and the gap of 3.3 eV is HSE06's by our DFT code.", "As the Fermi level rises through the gap, the defect's charge goes from +1 to 0. (+1/0) lies 2.06 eV above the valence-band top and 1.25 eV below the conduction-band bottom. No negative state was found to be stable in the gap (but no starting structure put a second electron into the first one's distortion).", "Counting from the valence-band top, the study from r²SCAN+rVV10's energies, in the same gap, has (+1/0) at 2.41 eV. That study's energy at a charge of 0 isn't plain r²SCAN's, whose self-interaction tends to spread a carrier. The trapped electron's energy is taken from its orbital, as calculated in the same structure without that carrier.", "At a charge of +1, it has 1 V at 2.35 Å and 1 Se at 2.46 Å, where O had 1 Se at 1.73 Å and 1 V at 1.89 Å, and lies 0.4 Å off the site. At a charge of 0, with one unpaired electron and 78% of the atoms' spin on one V, it has 1 Se at 2.34 Å and 1 V at 2.39 Å, where O had 1 Se at 1.73 Å and 1 V at 1.89 Å, and lies 0.5 Å off the site.", "At a charge of 0, HSE06 leaves a force of 1.1 eV/Å, net of any in the perfect cell, on an atom, so that state might gain up to some tenths of an eV by relaxing. With self-interaction taken out, the study in r²SCAN traps an electron 0.89 eV from the conduction-band bottom, at a charge of 0. Methods can differ by half an eV or more on such a carrier, even on one structure.", "At a charge of −1 the extra electrons spread widely from each of the search's usual starting structures that settled in PBEsol, whose conduction band lies too low. So four distorted starting structures were relaxed again at a k-point where that band lies 0.06 eV higher. None gave a settled structure with those electrons localised in the gap. A DX centre isn't ruled out.", "The remaining notes are on the crystal's structure and ground state.", "Learned potentials relaxed some other structures of this formula and put them higher, and DFT didn't calculate them, so one may still be lower."], "on_the_method": {"known_error": "Twenty donors' levels were 0.13 eV from measured ones on average, but the eight deeper than 0.1 eV were 0.3 off and the worst 1.2."}}, "run_times": {"this_property": ["Our DFT code, r²SCAN single point, 2 runs (52 atoms): 10 s (18 k-points) and 24 s (72 k-points) on 16 vCPUs (AMD EPYC).", "Our DFT code, r²SCAN single point with band energies, 3 runs (52 atoms): from 13 s (18 k-points, bands at 5 k-points) to 37 s (18 k-points, bands at 66 k-points) on 16 vCPUs (AMD EPYC), summing to 64 s.", "Our DFT code, HSE06 single point (52 atoms, 18 k-points): 4.8 min on 32 vCPUs (AMD EPYC).", "Our DFT code, r²SCAN DFPT Γ-point phonons, permittivity and Born charges with their ground state (52 atoms, 24 k-points, further k-points of its own for the field's response): 5.8 min on 16 vCPUs (AMD EPYC).", "pydefect, finite-size charge corrections, 15 runs: 2 to 5 s each on 4 vCPUs (AMD EPYC), summing to 46 s.", "Its runs, timed or not, include those on the perfect crystal, and the semilocal search for the defect's structures."]}}